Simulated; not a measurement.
{"formula": "C11H11NO5Zn", "space_group": "P2_1", "property": "band gap under pressure", "method": {"name": "r²SCAN+rVV10, from cells of slightly less and more volume with the shape and atoms relaxed, at 0 K", "program": "dft", "known_error": "In our tests of r²SCAN on nine mostly stiff crystals without moments, the gap's dE/d ln V was on average 1.0 eV from the measured one and its dE/dP 7 meV per GPa, though a soft crystal's error per GPa can be many times that."}, "notes": ["The remaining notes are on the crystal's structure and ground state.", "The gap in r²SCAN+rVV10 is typically 20 to 30% too narrow, by our tests."], "caution": "Some of these results are doubtful; see the notes after them.", "values": {"gap_slope_with_pressure_meV_per_GPa": null, "gap_slope_with_log_volume_eV": null, "least_direct_gap_slope_with_log_volume_eV": null, "hydrostatic_bulk_modulus_GPa": null}, "structure": {"cell": {"a": 8.218, "b": 6.269, "c": 11.155, "beta": 103.94}, "sites": [["N", "2a", 0.2625, 0.0006, 0.1694], ["H", "2a", 0.0434, 0.535, 0.4658], ["H", "2a", 0.1311, 0.4954, 0.2683], ["H", "2a", 0.2636, 0.0782, 0.9856], ["H", "2a", 0.3031, 0.3285, 0.1503], ["H", "2a", 0.3192, 0.8804, 0.2267], ["H", "2a", 0.3853, 0.043, 0.6292], ["H", "2a", 0.4849, 0.1864, 0.2265], ["H", "2a", 0.4125, 0.1609, 0.8173], ["H", "2a", 0.4576, 0.7844, 0.9622], ["H", "2a", 0.4803, 0.0092, 0.4367], ["H", "2a", 0.4475, 0.4538, 0.9143], ["Zn", "2a", 0.0147, 0.9687, 0.1708], ["C", "2a", 0.1386, 0.421, 0.4574], ["C", "2a", 0.1418, 0.7822, 0.9883], ["C", "2a", 0.1423, 0.3088, 0.672], ["C", "2a", 0.1893, 0.3992, 0.3482], ["C", "2a", 0.2073, 0.2917, 0.5588], ["C", "2a", 0.2816, 0.9382, 0.0458], ["C", "2a", 0.311, 0.2489, 0.3393], ["C", "2a", 0.3495, 0.2025, 0.2171], ["C", "2a", 0.3318, 0.1444, 0.551], ["C", "2a", 0.3841, 0.1249, 0.4423], ["C", "2a", 0.452, 0.8375, 0.0543], ["O", "2a", 0.0176, 0.7596, 0.0354], ["O", "2a", 0.0111, 0.4232, 0.6635], ["O", "2a", 0.1575, 0.6821, 0.8939], ["O", "2a", 0.2113, 0.2137, 0.7698], ["O", "2a", 0.4678, 0.6655, 0.1389]], "relaxed_in": "r²SCAN+rVV10", "starting_structure": "a measured one from the Crystallography Open Database"}, "ground_state": {"method": "r²SCAN+rVV10", "program": "dft", "energy_above_hull_meV_per_atom": 170, "band_gap_eV": 4.1, "magnetic_order": "none"}, "notes_on_the_results": {"notes": ["Under pressure the structure rearranges, with atoms moving by up to 0.14 Å, so the numbers that follow may be far off, and don't count as results. With 2% less and more volume (steps of 0.02 in ln V), and the shape and atoms relaxed, the pressure changes by +0.25 and −0.22 GPa, which is a bulk modulus of 11.7 GPa. Each 1% of volume changes a by 0.34%, b by 0.56% and c by 0.01%, and the angles too. The r²SCAN+rVV10 gap changes by −33 meV when squeezed and by +32 meV when stretched, so dE/d ln V is 1.64 eV and dE/dP is −139.9 meV per GPa. The least direct gap changes by −19 meV when squeezed and by +21 meV when stretched, so its dE/d ln V is 1.01 eV and its dE/dP is −86.1 meV per GPa.", "Its elastic constants didn't settle whether the structure is mechanically stable, and these results are for it with its symmetry kept.", "The remaining notes are on the crystal's structure and ground state.", "Its volume ends 6% smaller than in the measured structure from which it began. The calculation leaves out thermal and zero-point expansion."]}, "run_times": {"this_property": ["r²SCAN+rVV10 relaxation in a fixed cell, 9 runs (58 atoms, 72 k-points): from 58 s (5 steps) to 3.4 min (12 steps) on 16 vCPUs, summing to 20 min.", "r²SCAN+rVV10 single point with band energies, 3 runs (58 atoms, 18 k-points, bands at 39 k-points): 25 to 37 s each on 16 vCPUs (Intel Xeon), summing to 87 s.", "Together these used 5.7 vCPU-hours."]}}